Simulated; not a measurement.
{"formula": "V3W4Cr", "space_group": "P4/mmm", "property": "electric field gradients and quadrupole couplings", "method": {"name": "r²SCAN", "program": "dft", "known_error": "In our tests on 74 crystals, 83 quadrupole couplings of various elements lay typically 10% from the measured ones, and within 25% four times in five, though small ones can be far off."}, "notes": ["The gradients are for atoms at rest. Vzz is the tensor's principal value of largest size. A coupling is the size of eQVzz/h, for the isotope's tabulated quadrupole moment Q (Stone, IAEA, INDC(NDS)-0833, 2021). A site's number counts its element's sites in the structure's order.", "Spin–orbit coupling is left out, which can move the gradients at and beside W. In our tests it moved some heavy elements' by next to nothing, and Bi's in Bi₂Se₃ by over half.", "We haven't compared a gradient at W1 and W2 with measurement, so the known error doesn't cover it.", "The remaining notes are on the crystal's structure and ground state.", "r²SCAN puts the magnetic metals Cr, Fe and Co too low in energy beside many of their compounds, so one that has been made can seem unstable, most of all where that element is among its competing phases."], "caution": "Some of these results are doubtful; see the notes after them.", "values": {"sites": {"V1": {"Vzz_1e21_V_per_m2": -0.01}, "V2": {"Vzz_1e21_V_per_m2": 0.53, "asymmetry": 0.0, "Vzz_axis": "along c", "isotope": "51V", "quadrupole_coupling_size_MHz": 0.661, "highest_NQR_line_MHz": 0.142}, "W1": {"Vzz_1e21_V_per_m2": 1.27, "asymmetry": 0.0}, "W2": {"Vzz_1e21_V_per_m2": -0.63, "asymmetry": 0.0}, "Cr": {"Vzz_1e21_V_per_m2": -1.13, "asymmetry": 0.0, "isotope": "53Cr", "quadrupole_coupling_size_MHz": 4.08, "highest_NQR_line_MHz": 2.04}}}, "structure": {"cell": {"a": 3.049, "c": 12.236}, "sites": [["V", "1a", 0, 0, 0], ["V", "2g", 0, 0, 0.2513], ["W", "2h", 0.5, 0.5, 0.1265], ["W", "2h", 0.5, 0.5, 0.3786], ["Cr", "1b", 0, 0, 0.5]], "relaxed_in": "r²SCAN", "starting_structure": "a calculated one from the Alexandria database"}, "ground_state": {"method": "r²SCAN", "program": "dft", "energy_above_hull_meV_per_atom": 42, "magnetic_order": "none"}, "notes_on_the_results": {"notes": ["By Löwdin's projections, V1's d orbitals hold 3.98 electrons, and dxy + dx²−y² − (dxz + dyz)/2 − dz² is −0.01, with z along the axis of Vzz; V2's d orbitals hold 3.98 electrons, and dxy + dx²−y² − (dxz + dyz)/2 − dz² is +0.01, with z along the axis of Vzz. These counts move charge from anions to cations, so they compare only between sites with like neighbours, and to about 0.03 electron. A positive imbalance makes Vzz more positive, but uneven p orbitals, which aren't counted, often outweigh it.", "At W1, W2 and Cr, a coarser mesh of k-points may change the gradient by up to a quarter, or by 0.04 × 10²¹ V/m² where it is small.", "At V1 the asymmetry comes out as 0.00, with Vzz along c, and 51V's coupling and highest NQR line as 0.011 and 0.002 MHz. Only Vzz is given as a value, and it shows only that the gradient is near zero, since in a metal so small a one may be mostly the k-mesh's noise."]}, "run_times": {"this_property": ["r²SCAN single point with electric field gradients (8 atoms, 3,528 k-points): 17 s on 16 vCPUs (Intel Xeon).", "r²SCAN single point with electric field gradients (8 atoms, 1,734 k-points): 34 s on 4 vCPUs (Intel Xeon).", "r²SCAN single point (8 atoms, 768 k-points): 20 s on 4 vCPUs (Intel Xeon).", "Together these used 8.1 vCPU-minutes."]}}